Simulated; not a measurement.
{"formula": "TlCrTe2", "space_group": "P-3m1", "property": "altermagnetism and spin splitting", "method": {"name": "r²SCAN+rVV10", "program": "dft", "known_error": "Its classing of a given order agreed with a second analysis for all 137 antiferromagnets in our tests, so it is as sure as the calculated order and structure."}, "notes": ["The values leave out spin–orbit coupling.", "The remaining notes are on the crystal's structure and ground state.", "r²SCAN+rVV10 can give a metal moments that are too large, or that the real one lacks, and can choose the wrong order."], "caution": "The crystal's structure or ground state is in some doubt; see the notes after the results.", "structure": {"cell": {"a": 4.078, "c": 7.891}, "sites": [["Tl", "1a", 0, 0, 0], ["Cr", "1b", 0, 0, 0.5], ["Te", "2d", "1/3", "2/3", 0.3153]], "relaxed_in": "r²SCAN+rVV10", "starting_structure": "a calculated one from the Materials Project"}, "values": {"is_altermagnet": false, "largest_spin_moment_within_a_sphere_μB": 3.25}, "ground_state": {"method": "r²SCAN+rVV10", "program": "dft", "energy_above_hull_meV_per_atom": 0, "magnetic_order": "antiferromagnetic", "kind_of_order_is_decided_in_this_method": false}, "notes_on_the_results": {"notes": ["In the calculated order, spins are parallel out to 7.06 Å, and opposed in half of the Cr–Cr pairs at 7.89 Å and in none at 8.16 Å. The real crystal's pattern can be another.", "It isn't an altermagnet, since a translation takes one spin's atoms to the other's, which makes the two spins' bands the same at every k-point. None of the orders that were searched is one.", "The remaining notes are on the crystal's structure and ground state.", "The magnetic order is undecided, since the lowest states are too close to rank with confidence."]}}